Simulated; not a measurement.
{"material": "amorphous Al₀.₆Ti₀.₄O₁.₇ on Si", "family": "amorphous insulators on silicon, germanium and other cubic channels", "design": {"channel": "Si", "host": "Al", "guest": "Ti", "share": 0.4, "nitrogen": 0}, "what": "one cell of amorphous Al₀.₆Ti₀.₄O₁.₇", "formula": "Al26Ti17O73", "method": "Quenched from the melt with the learned potential PET-MAD, which also gave the vibrations, and relaxed with its cell in r²SCAN (our DFT code). The gap with vibrations is from one snapshot, so its difference from the gap at rest is noisy. A gap is at Γ. It passes over one filled level for every 20 anions, and up to as many empty ones that are spread over fewer than ten atoms. The optical permittivity is from r²SCAN in VASP.", "check_against_measurements": {"summary": "This method failed its check, against internal photoemission from one group on 12 channels and photoemission from seven groups on silicon. Between channels, a change in the insulator's conduction edge over the channel's valence edge was 0.68 eV off (root mean square), where 0.5 was allowed and predicting no change gives 0.70. A change of insulator was 0.69 eV off for electrons, against 0.64, and 0.87 for holes, against 0.92. Without silica, both were about twice as far off as predicting no change. Against internal photoemission, the conduction edges of insulators other than silica lay 0.5 eV too low on silicon, on average, and 0.5 eV too high on germanium. Barriers for holes were 0.7 eV too high on average, and Al₂O₃'s and HfO₂'s on silicon 0.9 to 2.3 eV too high. Nine of the alloy channels weren't compared, SiGe among them. The channel's gap, which the barrier for electrons subtracts, is unchecked, as are the density, the permittivity and the bonds.", "properties": {}}, "caveats": ["By our own rule, a cell is partly crystallised if its cations' strongest Bragg peak is over half a perfect crystal's. Glassy ones have 0.15 to 0.4 of it, and some lie between.", "The hybrid's gaps of these glasses can miss those of real films by about 2 eV either way. Silica's is 9.9 eV against a measured 8.9 (Afanas'ev and Stesmans, 2000)."], "quench_ps": 13.8, "partly_crystallised": false, "density_g_cm3": 3.024, "optical_permittivity_zz": 3.33, "gap_ev": {"r2scan": 3.386, "hse06": 4.725, "dielectric_dependent_pbe0": 6.031, "dielectric_dependent_pbe0_with_vibrations": 6.009}, "cations": {"Al": {"anions_around": 4.385, "median_bond_angstrom": 1.798}, "Ti": {"anions_around": 5.353, "median_bond_angstrom": 1.918}}, "largest_force_left_ev_angstrom": 0.047, "structure_from_learned_potential": {"lattice_angstrom": [[11.512, 0.0, 0.0], [0.0, 11.512, 0.0], [0.0, 0.0, 11.512]], "sites_fractional": [["Al", 0.0179, 0.9882, 0.8619], ["O", 0.2176, 0.8743, 0.5913], ["O", 0.5977, 0.5837, 0.739], ["O", 0.5773, 0.3202, 0.7486], ["O", 0.4879, 0.9568, 0.6276], ["O", 0.9736, 0.1267, 0.9199], ["Al", 0.8304, 0.8373, 0.9438], ["Al", 0.8699, 0.4264, 0.7311], ["O", 0.2902, 0.5081, 0.8251], ["Ti", 0.5673, 0.0855, 0.5682], ["O", 0.7226, 0.968, 0.9782], ["O", 0.5831, 0.4072, 0.5018], ["Ti", 0.9817, 0.206, 0.4745], ["Ti", 0.4232, 0.6099, 0.7601], ["O", 0.0062, 0.4976, 0.7267], ["O", 0.3484, 0.2493, 0.7891], ["O", 0.1224, 0.0737, 0.7844], ["Ti", 0.4269, 0.8226, 0.9855], ["O", 0.8203, 0.5189, 0.8475], ["O", 0.6643, 0.1994, 0.9117], ["Al", 0.8477, 0.9517, 0.4056], ["Al", 0.0223, 0.2093, 0.7847], ["O", 0.8915, 0.9099, 0.8168], ["O", 0.2742, 0.3843, 0.0372], ["Al", 0.9056, 0.8328, 0.6673], ["Al", 0.466, 0.6516, 0.1886], ["O", 0.687, 0.3431, 0.1071], ["O", 0.7904, 0.65, 0.1616], ["O", 0.6292, 0.0943, 0.1517], ["O", 0.9454, 0.7285, 0.9416], ["O", 0.8923, 0.6429, 0.3488], ["O", 0.36, 0.5589, 0.1153], ["O", 0.925, 0.4388, 0.22], ["O", 0.3476, 0.7235, 0.2582], ["Al", 0.7669, 0.9875, 0.1312], ["Ti", 0.2395, 0.0206, 0.1204], ["O", 0.8757, 0.2752, 0.7683], ["O", 0.2732, 0.1191, 0.233], ["O", 0.0426, 0.1907, 0.6269], ["Al", 0.3136, 0.4283, 0.1871], ["Al", 0.9499, 0.6114, 0.8367], ["O", 0.7107, 0.4591, 0.3415], ["Ti", 0.6029, 0.0229, 0.8772], ["O", 0.2873, 0.0804, 0.6587], ["O", 0.5417, 0.6138, 0.3175], ["O", 0.3838, 0.7441, 0.6979], ["Ti", 0.2931, 0.0919, 0.8389], ["Al", 0.5561, 0.415, 0.0928], ["O", 0.6587, 0.0704, 0.7348], ["O", 0.0093, 0.7347, 0.573], ["Al", 0.3349, 0.2283, 0.6356], ["Al", 0.8218, 0.5313, 0.2663], ["Al", 0.0514, 0.3657, 0.2264], ["Ti", 0.355, 0.901, 0.6766], ["O", 0.0566, 0.2847, 0.0879], ["Al", 0.7253, 0.6352, 0.8056], ["O", 0.1147, 0.3212, 0.8489], ["O", 0.467, 0.3865, 0.2171], ["Ti", 0.7096, 0.2023, 0.0634], ["Al", 0.4872, 0.2671, 0.8633], ["Al", 0.9886, 0.1481, 0.0722], ["O", 0.6944, 0.2317, 0.347], ["Al", 0.1525, 0.7338, 0.6248], ["O", 0.8849, 0.0894, 0.45], ["O", 0.5844, 0.5601, 0.1], ["O", 0.7156, 0.7253, 0.9323], ["O", 0.2016, 0.8957, 0.2116], ["O", 0.8448, 0.7022, 0.7328], ["O", 0.0033, 0.9513, 0.6362], ["O", 0.466, 0.1127, 0.895], ["O", 0.4629, 0.1963, 0.5647], ["O", 0.5359, 0.7672, 0.0997], ["O", 0.1228, 0.0736, 0.4476], ["O", 0.7535, 0.9774, 0.2863], ["O", 0.3755, 0.9474, 0.0604], ["O", 0.0505, 0.2436, 0.3265], ["Ti", 0.306, 0.4794, 0.5419], ["O", 0.2491, 0.3385, 0.5796], ["Ti", 0.7162, 0.2329, 0.7292], ["Ti", 0.2241, 0.7489, 0.1756], ["Ti", 0.7314, 0.3358, 0.4543], ["O", 0.3183, 0.9368, 0.8305], ["O", 0.2186, 0.6022, 0.5867], ["O", 0.3758, 0.4768, 0.4033], ["Ti", 0.5318, 0.4684, 0.3563], ["O", 0.4384, 0.6393, 0.9139], ["O", 0.8561, 0.8627, 0.103], ["O", 0.0713, 0.064, 0.1664], ["O", 0.0631, 0.7017, 0.1645], ["O", 0.9472, 0.8519, 0.3365], ["O", 0.433, 0.4882, 0.6443], ["O", 0.0842, 0.5731, 0.9148], ["O", 0.5777, 0.0361, 0.424], ["O", 0.122, 0.7509, 0.7761], ["Al", 0.3598, 0.5024, 0.9675], ["Al", 0.1735, 0.286, 0.9893], ["O", 0.7008, 0.2015, 0.5771], ["O", 0.8257, 0.8486, 0.5232], ["Ti", 0.113, 0.7496, 0.9314], ["O", 0.0933, 0.906, 0.9633], ["Al", 0.668, 0.6793, 0.0708], ["O", 0.2615, 0.7512, 0.0149], ["Al", 0.923, 0.7458, 0.4521], ["Al", 0.5889, 0.4469, 0.6523], ["Ti", 0.9235, 0.7489, 0.2066], ["Al", 0.1381, 0.4733, 0.8118], ["O", 0.1849, 0.4255, 0.2563], ["O", 0.8901, 0.3328, 0.4809], ["O", 0.5295, 0.8824, 0.8799], ["O", 0.2281, 0.1392, 0.982], ["Al", 0.1342, 0.1172, 0.3003], ["O", 0.8445, 0.1268, 0.1137], ["O", 0.4819, 0.3888, 0.9602], ["Ti", 0.1273, 0.0313, 0.6035], ["Al", 0.65, 0.0935, 0.3073], ["O", 0.7451, 0.4119, 0.6465]]}, "structure_after_r2scan": {"lattice_angstrom": [[11.68, -0.157, -0.35], [-0.157, 11.477, -0.176], [-0.35, -0.176, 11.007]], "sites_fractional": [["Al", 0.0137, 0.9762, 0.834], ["O", 0.2101, 0.8605, 0.5947], ["O", 0.5898, 0.5741, 0.7379], ["O", 0.576, 0.3176, 0.756], ["O", 0.4769, 0.9509, 0.6068], ["O", 0.9732, 0.1143, 0.9062], ["Al", 0.8243, 0.8325, 0.9392], ["Al", 0.869, 0.4205, 0.7215], ["O", 0.2803, 0.5135, 0.8307], ["Ti", 0.5522, 0.0856, 0.5547], ["O", 0.727, 0.9606, 0.9695], ["O", 0.5745, 0.3994, 0.4933], ["Ti", 0.972, 0.2045, 0.4777], ["Ti", 0.4177, 0.6034, 0.7619], ["O", 0.0028, 0.4945, 0.7278], ["O", 0.3334, 0.252, 0.7789], ["O", 0.135, 0.0782, 0.7901], ["Ti", 0.4294, 0.8408, 0.9911], ["O", 0.8205, 0.5078, 0.8493], ["O", 0.7061, 0.1954, 0.9159], ["Al", 0.8449, 0.9416, 0.3979], ["Al", 0.0218, 0.2088, 0.7866], ["O", 0.8769, 0.8957, 0.8092], ["O", 0.2745, 0.399, 0.0561], ["Al", 0.9018, 0.8155, 0.6649], ["Al", 0.4766, 0.6737, 0.2068], ["O", 0.6869, 0.3659, 0.0984], ["O", 0.7913, 0.6398, 0.1464], ["O", 0.6406, 0.1036, 0.1302], ["O", 0.9387, 0.7233, 0.9564], ["O", 0.9162, 0.6294, 0.3281], ["O", 0.354, 0.5824, 0.1387], ["O", 0.9122, 0.4123, 0.2109], ["O", 0.3741, 0.7591, 0.2788], ["Al", 0.7739, 0.9911, 0.1241], ["Ti", 0.2584, 0.0357, 0.1375], ["O", 0.8771, 0.271, 0.7588], ["O", 0.2777, 0.1367, 0.261], ["O", 0.0464, 0.1825, 0.6276], ["Al", 0.313, 0.4502, 0.2197], ["Al", 0.9475, 0.6032, 0.8471], ["O", 0.7153, 0.4653, 0.3456], ["Ti", 0.6055, 0.0368, 0.8852], ["O", 0.2854, 0.072, 0.6468], ["O", 0.5522, 0.632, 0.3433], ["O", 0.385, 0.7375, 0.6955], ["Ti", 0.2932, 0.0949, 0.8423], ["Al", 0.5533, 0.4233, 0.0926], ["O", 0.6433, 0.074, 0.7312], ["O", 0.0059, 0.7247, 0.5717], ["Al", 0.3222, 0.2228, 0.6182], ["Al", 0.8233, 0.5199, 0.2514], ["Al", 0.048, 0.3624, 0.2309], ["Ti", 0.3563, 0.8932, 0.6733], ["O", 0.0619, 0.2776, 0.09], ["Al", 0.7258, 0.6206, 0.8001], ["O", 0.1149, 0.3226, 0.856], ["O", 0.4708, 0.3934, 0.2169], ["Ti", 0.733, 0.2229, 0.0764], ["Al", 0.4685, 0.2822, 0.8554], ["Al", 0.9961, 0.1374, 0.0653], ["O", 0.7066, 0.2313, 0.332], ["Al", 0.148, 0.7185, 0.6298], ["O", 0.8812, 0.0797, 0.4562], ["O", 0.575, 0.5712, 0.1159], ["O", 0.7085, 0.7199, 0.9243], ["O", 0.2204, 0.9085, 0.2234], ["O", 0.8435, 0.6833, 0.7271], ["O", 0.0113, 0.9373, 0.6674], ["O", 0.4757, 0.1346, 0.8991], ["O", 0.4532, 0.1971, 0.5615], ["O", 0.5452, 0.7806, 0.1064], ["O", 0.1147, 0.0538, 0.4469], ["O", 0.7435, 0.974, 0.2796], ["O", 0.3914, 0.9667, 0.0751], ["O", 0.0486, 0.2406, 0.335], ["Ti", 0.295, 0.4712, 0.5194], ["O", 0.2413, 0.3249, 0.5418], ["Ti", 0.7132, 0.2314, 0.7334], ["Ti", 0.2456, 0.7605, 0.1897], ["Ti", 0.7285, 0.3346, 0.4566], ["O", 0.3214, 0.94, 0.8324], ["O", 0.2138, 0.5919, 0.5755], ["O", 0.3734, 0.4879, 0.3817], ["Ti", 0.5435, 0.4815, 0.3538], ["O", 0.4365, 0.645, 0.9208], ["O", 0.8596, 0.8651, 0.1031], ["O", 0.0871, 0.0611, 0.1617], ["O", 0.0819, 0.7157, 0.1536], ["O", 0.9428, 0.8462, 0.3254], ["O", 0.4186, 0.4725, 0.6398], ["O", 0.0782, 0.5676, 0.9367], ["O", 0.556, 0.0479, 0.3981], ["O", 0.1222, 0.7267, 0.7864], ["Al", 0.3523, 0.5164, 0.9825], ["Al", 0.1811, 0.2904, 0.0019], ["O", 0.689, 0.1966, 0.5691], ["O", 0.8282, 0.8353, 0.5128], ["Ti", 0.1118, 0.7488, 0.9499], ["O", 0.0872, 0.9026, 0.9505], ["Al", 0.6611, 0.6828, 0.0669], ["O", 0.2705, 0.7675, 0.0218], ["Al", 0.9263, 0.738, 0.4382], ["Al", 0.5761, 0.4369, 0.6515], ["Ti", 0.9327, 0.74, 0.1815], ["Al", 0.1312, 0.4756, 0.8238], ["O", 0.1759, 0.4349, 0.2709], ["O", 0.8858, 0.3319, 0.4997], ["O", 0.5249, 0.8976, 0.8808], ["O", 0.2448, 0.1493, 0.9944], ["Al", 0.1354, 0.119, 0.3084], ["O", 0.8598, 0.1261, 0.1217], ["O", 0.4691, 0.4049, 0.9558], ["Ti", 0.1308, 0.0193, 0.6054], ["Al", 0.6476, 0.0929, 0.2942], ["O", 0.7337, 0.4061, 0.6445]]}, "run_times": ["r²SCAN and HSE06 on the channel's crystal in our DFT code (8 atoms): 26 s on 16 vCPUs (Intel Xeon).", "melt, quench and vibrations of the glass with PET-MAD, 6 runs (116 atoms): 2,642 to 3,675 s each on 4 vCPUs (AMD EPYC).", "r²SCAN relaxation of the glass in our DFT code, 6 runs (116 atoms): 158 to 396 s each on 16 vCPUs (AMD EPYC, Intel Xeon).", "levels of the glass in our DFT code, once with HSE06 and twice with dielectric-dependent PBE0, 6 runs (116 atoms): 231 to 496 s each on 16 vCPUs (AMD EPYC, Intel Xeon).", "melt and quench of the insulator on the channel with PET-MAD, 10 runs (231 atoms): 546 to 1,390 s each on 16 vCPUs (AMD EPYC, Intel Xeon).", "r²SCAN relaxation of the stack in our DFT code, 10 runs (231 atoms): 134 to 501 s each on 16 vCPUs (AMD EPYC, Intel Xeon)."]}